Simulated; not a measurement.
{"material": "amorphous SiO₂/largely crystalline HfO₂ with an oxide layer of Sm", "family": "dipole layers between amorphous silica and largely crystalline hafnia", "design": {"dopant": "Sm", "codopant": null, "share": 50}, "added_cations_1e14_per_cm2": {"Sm": 7.26}, "method": "Learned potentials made this structure. NEP89 quenched the two films, and PET-MAD relaxed them, and then, with every mass set to 25 u, melted the middle of the stack at 5000 K, held it at 3200 K for 4.5 ps, cooled it to 1400 K in 9 ps and then to 100 K, and relaxed it. r²SCAN in our DFT code at 500 eV (PAW, Γ point, dipole correction) then relaxed it for up to 12 steps, towards 0.12 eV/Å. Atoms tagged 0 stayed where the potentials put them, and those tagged 2 moved as one body. The undoped stacks' and crystalline oxides' values were calculated beforehand in our DFT code, with the same PAW files. A threshold shift is the vacuum step of a blank, which is the same stack with a layer of HfO₂, less this stack's. The learned potential is poor for open 4f shells, so it melted Y in place of Sm, and only the DFT relaxation tells the two apart. There Sm is trivalent, with its 4f electrons held in the core, so their levels are left out of the gap.", "check_against_measurements": "This method missed its check: for six elements, differences between mean shifts were 0.32 V off, where 0.25 was allowed and predicting no change gives 0.44. That supports a large change's direction, and not its size. The other quantities are unchecked. No measured shift was compared for Sm.", "limits": "There is no silicon channel, gate metal or fixed charge, and the layer was put at the interface by hand. The potentials have no explicit long-range electrostatics. PET-MAD's energies favour large dipoles more than r²SCAN's do, so it probably exaggerates differences between layers. The slab's free faces can set its gap. The melt's height is fixed by an assumed volume for each oxide, which the added thickness mostly repeats.", "note": "This is one small glass. Its step scatters from glass to glass by 0.6 to 1.2 V, depending on the layer, so only the mean of many is a prediction. A state's shares are as our DFT code divides it among the atoms, and another division would give other shares.", "caution": "Some of these results are doubtful; see the notes after them.", "zero_of_the_shifts": "The blank only adds HfO₂ to HfO₂, which should shift nothing, yet its vacuum step lies 0.26 ± 0.05 V from that of the stack with no layer, for an unknown cause. So the zero of these shifts is unsure by about that much, and those from the blank were mostly more negative than the measured ones.", "threshold_shift_of_all_cells_V": {"mean": -0.612, "standard_error": 0.08, "cells": 127, "mean_from_the_stack_with_no_layer": -0.344}, "r2SCAN": {"vacuum_step_hafnia_less_silica_eV": -0.816, "slab_gap_eV": 4.248, "highest_filled_state_shares": {"Si": 0.0, "O": 0.95, "Hf": 0.05, "Sm": 0.0}, "lowest_empty_state_shares": {"Si": 0.08, "O": 0.61, "Hf": 0.09, "Sm": 0.22}, "threshold_shift_V": -0.577, "largest_force_left_eV_per_angstrom": 0.052, "dopants": {"Sm": {"effective_coordination_number": 5.31, "oxygen_bond_angstrom": 2.306, "share_of_its_oxygens_on_Si": 0.2, "share_of_its_oxygens_on_Hf": 0.8}}, "Si_O_Si_bridges": 45, "oxygens_on_one_Si": 6, "O_O_bonds": 0}, "structure_from_the_learned_potentials": {"cell_angstrom": [10.5, 10.5, 29.0], "elements": "Si O O O O O O O O O Si Si O Si O O O O O Si O O Si Si Si O O Si O O O O O Si Si Si Si O O O Si O Si O O Si O Si O O O O O O O Si Si O O Si O Si Si O O Si O O O O O Si Hf Hf O Hf Hf O O O Hf O Hf O O O O O O O O O O O Hf Hf O O O O O O O O O O O Hf O O O Hf O Hf Hf O Hf O O Hf O Hf Hf O O Hf O O Hf O O Hf Hf O Hf O O O Hf O Hf O O Hf O Sm Sm O O Sm O O O O Sm O Sm Sm O Sm Sm O O O", "tags": "01001000000011111010000110011010001111010101011010101011001001100001111011121212221222222221112211222112122112121211121212221112211121211112122111111111111111111111", "positions_angstrom": [[1.001, 0.464, 6.204], [0.711, 8.938, 9.887], [0.733, 9.462, 5.578], [10.414, 1.648, 5.863], [2.629, 8.021, 11.621], [9.079, 9.995, 8.541], [3.467, 5.588, 7.416], [7.79, 6.24, 5.216], [2.524, 7.428, 5.591], [0.857, 7.606, 7.529], [3.625, 1.691, 6.668], [9.263, 5.832, 5.799], [9.109, 4.973, 11.792], [3.753, 8.05, 12.822], [5.283, 1.57, 12.881], [8.776, 8.339, 14.666], [6.446, 3.78, 11.849], [1.061, 4.887, 7.766], [0.888, 9.945, 12.256], [0.24, 6.236, 8.159], [2.949, 3.075, 7.154], [9.174, 3.035, 7.896], [0.988, 7.881, 5.927], [7.85, 4.113, 11.09], [2.322, 3.588, 11.18], [4.939, 6.402, 5.268], [7.831, 2.153, 5.838], [0.442, 1.024, 11.784], [0.033, 6.176, 9.756], [4.55, 7.909, 7.348], [5.066, 1.926, 10.202], [6.599, 3.22, 7.896], [0.977, 0.293, 7.81], [2.572, 4.368, 8.029], [3.345, 6.028, 14.893], [0.1, 10.257, 9.086], [0.012, 5.742, 11.308], [7.207, 9.124, 10.421], [10.41, 6.859, 5.206], [5.216, 8.4, 12.143], [3.802, 6.824, 6.383], [8.206, 2.665, 10.329], [9.294, 2.764, 6.272], [7.684, 4.846, 9.62], [5.089, 1.95, 6.0], [5.634, 8.649, 10.604], [2.597, 3.915, 9.594], [7.906, 3.385, 8.873], [1.625, 2.176, 11.655], [3.947, 0.714, 7.901], [3.366, 9.195, 13.883], [9.305, 6.053, 7.423], [10.49, 0.883, 10.23], [6.349, 5.993, 7.378], [1.278, 4.779, 11.688], [5.176, 2.654, 11.709], [7.565, 9.588, 8.872], [6.233, 4.165, 5.441], [0.2, 7.236, 12.058], [6.339, 5.727, 5.771], [6.504, 0.295, 8.646], [5.0, 0.637, 9.184], [1.108, 8.55, 11.426], [2.498, 0.951, 5.756], [7.126, 8.416, 7.853], [6.422, 2.822, 6.309], [9.533, 4.225, 5.546], [0.561, 10.008, 15.868], [5.544, 7.307, 9.677], [3.805, 3.57, 11.834], [4.622, 9.805, 10.049], [5.906, 7.376, 8.083], [1.854, 3.24, 19.537], [8.849, 3.169, 19.626], [10.315, 2.026, 15.828], [8.884, 7.316, 23.365], [5.349, 8.818, 19.506], [1.881, 8.571, 21.781], [3.678, 9.765, 20.22], [1.884, 0.596, 21.975], [3.633, 9.983, 22.264], [5.383, 8.571, 21.783], [7.155, 6.091, 18.505], [0.136, 6.167, 23.788], [3.633, 3.36, 23.736], [8.884, 5.844, 21.979], [0.133, 8.606, 23.737], [5.382, 3.32, 21.779], [7.129, 3.359, 23.735], [7.133, 8.609, 23.74], [3.635, 0.92, 23.789], [10.359, 7.162, 17.007], [5.212, 2.346, 17.48], [10.309, 4.69, 15.359], [3.634, 4.731, 22.264], [0.133, 9.981, 22.267], [8.878, 4.63, 18.041], [1.993, 6.909, 15.14], [0.134, 3.358, 23.734], [7.132, 0.919, 23.794], [1.884, 3.321, 21.779], [8.832, 2.164, 17.766], [0.116, 4.482, 20.114], [3.634, 6.169, 23.792], [3.471, 8.228, 18.181], [8.882, 8.571, 21.783], [5.385, 0.595, 21.975], [0.196, 0.857, 17.592], [3.571, 4.559, 20.079], [5.382, 5.845, 21.976], [7.176, 8.264, 18.052], [7.133, 9.982, 22.269], [9.146, 10.125, 18.036], [1.885, 7.316, 23.363], [5.385, 3.27, 19.586], [7.21, 4.606, 20.11], [3.717, 0.99, 17.871], [8.882, 0.595, 21.98], [5.257, 10.237, 18.096], [5.384, 2.066, 23.363], [1.672, 4.672, 17.882], [8.883, 2.067, 23.364], [5.383, 7.316, 23.365], [7.132, 6.17, 23.789], [1.98, 2.207, 17.565], [1.994, 8.848, 19.616], [7.055, 2.104, 19.629], [0.134, 0.919, 23.79], [1.884, 2.068, 23.362], [0.137, 9.548, 20.134], [0.186, 2.003, 19.452], [7.229, 8.203, 15.964], [7.132, 4.732, 22.264], [1.889, 10.242, 18.105], [0.134, 4.732, 22.264], [7.358, 10.468, 15.666], [8.924, 6.867, 19.404], [7.114, 9.759, 20.136], [8.82, 8.845, 19.566], [1.886, 5.846, 21.972], [0.086, 5.961, 18.517], [3.629, 8.61, 23.734], [8.882, 3.32, 21.78], [8.919, 3.537, 16.255], [1.577, 6.926, 19.398], [2.51, 9.059, 16.044], [5.515, 4.238, 16.042], [7.177, 6.121, 16.433], [4.254, 6.162, 16.228], [9.41, 0.059, 14.606], [3.28, 4.377, 14.861], [3.627, 2.09, 19.625], [7.265, 3.242, 15.382], [5.573, 8.498, 15.151], [7.146, 0.726, 17.798], [3.937, 6.568, 13.481], [5.189, 0.016, 14.428], [10.32, 6.835, 14.956], [3.649, 0.485, 15.909], [1.584, 3.478, 15.858], [3.603, 6.082, 18.411], [5.56, 4.717, 18.139], [9.86, 1.338, 12.906], [5.49, 6.864, 19.422]]}, "structure_after_r2SCAN": {"cell_angstrom": [10.5, 10.5, 29.0], "elements": "Si O O O O O O O O O Si Si O Si O O O O O Si O O Si Si Si O O Si O O O O O Si Si Si Si O O O Si O Si O O Si O Si O O O O O O O Si Si O O Si O Si Si O O Si O O O O O Si Hf Hf O Hf Hf O O O Hf O Hf O O O O O O O O O O O Hf Hf O O O O O O O O O O O Hf O O O Hf O Hf Hf O Hf O O Hf O Hf Hf O O Hf O O Hf O O Hf Hf O Hf O O O Hf O Hf O O Hf O Sm Sm O O Sm O O O O Sm O Sm Sm O Sm Sm O O O", "tags": "01001000000011111010000110011010001111010101011010101011001001100001111011121212221222222221112211222112122112121211121212221112211121211112122111111111111111111111", "positions_angstrom": [[1.001, 0.464, 6.204], [0.673, 8.979, 9.872], [0.733, 9.462, 5.578], [10.414, 1.648, 5.863], [2.614, 8.163, 11.548], [9.079, 9.995, 8.541], [3.467, 5.588, 7.416], [7.79, 6.24, 5.216], [2.524, 7.428, 5.591], [0.857, 7.606, 7.529], [3.625, 1.691, 6.668], [9.263, 5.832, 5.799], [9.128, 5.039, 11.774], [3.742, 8.204, 12.751], [5.378, 1.697, 12.768], [8.603, 8.519, 14.479], [6.451, 3.923, 11.774], [1.061, 4.887, 7.766], [0.779, 10.034, 12.224], [0.24, 6.236, 8.159], [2.949, 3.075, 7.154], [9.174, 3.035, 7.896], [0.988, 7.881, 5.927], [7.882, 4.181, 11.057], [2.36, 3.64, 11.157], [4.939, 6.402, 5.268], [7.831, 2.153, 5.838], [0.453, 1.138, 11.703], [0.047, 6.211, 9.749], [4.55, 7.909, 7.348], [5.076, 2.018, 10.123], [6.599, 3.22, 7.896], [0.977, 0.293, 7.81], [2.572, 4.368, 8.029], [3.28, 6.162, 14.69], [0.088, 10.29, 9.07], [0.039, 5.786, 11.291], [7.223, 9.137, 10.417], [10.41, 6.859, 5.206], [5.226, 8.52, 12.122], [3.802, 6.824, 6.383], [8.191, 2.696, 10.341], [9.294, 2.764, 6.272], [7.749, 4.877, 9.57], [5.089, 1.95, 6.0], [5.64, 8.698, 10.587], [2.621, 3.955, 9.583], [7.906, 3.385, 8.873], [1.719, 2.196, 11.584], [3.947, 0.714, 7.901], [3.289, 9.349, 13.777], [9.305, 6.053, 7.423], [10.519, 0.97, 10.153], [6.349, 5.993, 7.378], [1.296, 4.816, 11.671], [5.213, 2.772, 11.616], [7.565, 9.588, 8.872], [6.233, 4.165, 5.441], [0.206, 7.294, 12.029], [6.339, 5.727, 5.771], [6.504, 0.295, 8.646], [5.008, 0.679, 9.172], [1.081, 8.64, 11.407], [2.498, 0.951, 5.756], [7.126, 8.416, 7.853], [6.422, 2.822, 6.309], [9.533, 4.225, 5.546], [0.435, 10.224, 15.774], [5.537, 7.343, 9.677], [3.843, 3.671, 11.793], [4.631, 9.862, 10.047], [5.906, 7.376, 8.083], [1.732, 3.467, 19.441], [8.779, 3.45, 19.527], [10.184, 2.172, 15.719], [8.796, 7.611, 23.236], [5.236, 9.047, 19.38], [1.793, 8.866, 21.652], [3.581, 10.068, 20.082], [1.796, 0.891, 21.847], [3.545, 10.278, 22.136], [5.295, 8.866, 21.654], [7.076, 6.327, 18.374], [0.049, 6.462, 23.66], [3.545, 3.655, 23.607], [8.796, 6.139, 21.85], [0.046, 8.901, 23.609], [5.294, 3.615, 21.65], [7.042, 3.654, 23.606], [7.045, 8.904, 23.611], [3.547, 1.215, 23.66], [10.447, 7.372, 16.778], [5.071, 2.554, 17.391], [10.205, 4.792, 15.183], [3.546, 5.026, 22.136], [0.046, 10.276, 22.138], [8.796, 4.865, 17.898], [1.893, 6.984, 14.83], [0.046, 3.653, 23.605], [7.045, 1.214, 23.665], [1.796, 3.616, 21.651], [8.814, 2.386, 17.712], [0.027, 4.765, 19.983], [3.546, 6.464, 23.663], [3.394, 8.47, 18.138], [8.795, 8.866, 21.654], [5.298, 0.89, 21.846], [0.094, 1.054, 17.493], [3.495, 4.8, 19.983], [5.294, 6.14, 21.847], [7.081, 8.491, 17.928], [7.045, 10.276, 22.14], [9.079, 10.296, 17.913], [1.797, 7.611, 23.234], [5.275, 3.524, 19.476], [7.143, 4.91, 19.99], [3.576, 1.189, 17.814], [8.795, 0.89, 21.851], [5.101, 10.409, 17.909], [5.296, 2.361, 23.234], [1.56, 4.861, 17.745], [8.795, 2.362, 23.236], [5.295, 7.611, 23.236], [7.044, 6.465, 23.66], [1.835, 2.395, 17.514], [1.886, 9.09, 19.535], [6.967, 2.415, 19.544], [0.046, 1.214, 23.661], [1.797, 2.363, 23.234], [0.038, 9.823, 20.018], [0.092, 2.248, 19.423], [7.117, 8.406, 15.838], [7.044, 5.027, 22.135], [1.771, 10.433, 18.005], [0.047, 5.027, 22.135], [7.222, 10.605, 15.578], [8.871, 7.124, 19.21], [7.014, 10.043, 19.971], [8.731, 9.078, 19.468], [1.798, 6.141, 21.844], [0.008, 6.192, 18.328], [3.542, 8.905, 23.606], [8.795, 3.616, 21.652], [8.852, 3.697, 16.155], [1.429, 7.19, 19.259], [2.364, 9.162, 15.966], [5.448, 4.396, 15.867], [7.127, 6.318, 16.288], [4.112, 6.379, 16.058], [9.27, 0.27, 14.441], [3.301, 4.515, 14.65], [3.523, 2.343, 19.526], [7.239, 3.289, 15.262], [5.431, 8.632, 15.084], [7.047, 0.927, 17.752], [3.951, 6.698, 13.322], [5.094, 0.251, 14.434], [10.159, 6.946, 14.674], [3.413, 0.765, 15.822], [1.546, 3.586, 15.668], [3.496, 6.287, 18.266], [5.504, 4.942, 18.01], [9.865, 1.609, 12.742], [5.436, 7.107, 19.313]]}, "notes_on_the_results": {"known_limit": "Where our DFT code holds a lanthanide's 4f shell in the core, it uses pslibrary's PAW files with an added f projector. That projector was set by agreement with VASP, so a repeat in VASP isn't wholly independent. "}, "run_times": ["melt and quench of 2 cells with the learned potential PET-MAD, 64 runs (164 atoms): 2,172 to 5,386 s each on 4 vCPUs (AMD EPYC, Intel Xeon).", "r²SCAN relaxation in our DFT code, 128 runs (164 atoms): 154 to 1,190 s each on 16 vCPUs (AMD EPYC, Intel Xeon).", "HSE06 single point in our DFT code, 4 runs (164 atoms): 457 to 624 s each on 16 vCPUs (AMD EPYC)."]}